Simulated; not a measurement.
{"formula": "Ca3Au2Bi3", "space_group": "Cmcm", "property": "electric field gradients and quadrupole couplings", "method": {"name": "r²SCAN+rVV10", "program": "dft", "known_error": "These runs use's own PAW data, which differ from the ground state's."}, "notes": ["Spin–orbit coupling is left out, which can move the gradients at and beside Au and Bi. In our tests it moved some heavy elements' by next to nothing, and Bi's in Bi₂Se₃ by over half."], "caution": "Some of these results are doubtful; see the notes after them.", "structure": {"cell": {"a": 4.553, "b": 11.875, "c": 16.236}, "sites": [["Ca", "4c", 0, 0.1782, 0.25], ["Ca", "8f", 0, 0.4265, 0.1048], ["Au", "8f", 0, 0.2572, 0.615], ["Bi", "4c", 0, 0.8975, 0.25], ["Bi", "8f", 0, 0.129, 0.0501]], "relaxed_in": "r²SCAN+rVV10", "starting_structure": "a calculated one from the Alexandria database"}, "values": {"sites": {"Ca1": {"Vzz_1e21_V_per_m2": -1.89, "asymmetry": 0.52, "isotope": "43Ca", "quadrupole_coupling_size_MHz": 1.86, "highest_NQR_line_MHz": 0.388}, "Ca2": {"Vzz_1e21_V_per_m2": 1.61, "asymmetry": 0.42, "isotope": "43Ca", "quadrupole_coupling_size_MHz": 1.59, "highest_NQR_line_MHz": 0.334}, "Au": {"Vzz_1e21_V_per_m2": 16.7, "asymmetry": 0.35, "isotope": "197Au", "quadrupole_coupling_size_MHz": 220, "highest_NQR_line_MHz": 112}, "Bi1": {"Vzz_1e21_V_per_m2": -53.3, "asymmetry": 0.17, "Vzz_axis": "along a", "isotope": "209Bi", "quadrupole_coupling_size_MHz": 544, "highest_NQR_line_MHz": 90.5}, "Bi2": {"Vzz_1e21_V_per_m2": -12.5, "asymmetry": 0.86, "Vzz_axis": "at 74° to its shortest bond (to Au)", "isotope": "209Bi", "quadrupole_coupling_size_MHz": 127, "highest_NQR_line_MHz": 19.9}}}, "ground_state": {"method": "r²SCAN+rVV10", "program": "dft", "energy_above_hull_meV_per_atom": 96, "magnetic_order": "none"}, "notes_on_the_results": {"notes": ["The gradients are for atoms at rest. Vzz is the tensor's principal value of largest size. A coupling is the size of eQVzz/h, for the isotope's tabulated quadrupole moment Q (Stone, IAEA, INDC(NDS)-0833, 2021, and for Bi arXiv:2503.19488). A site's number counts its element's sites in the structure's order.", "At Bi2, a coarser mesh of k-points changes the gradient by 12%.", "By Löwdin's projections in the DFT code, Bi1's p orbital along the axis of Vzz holds 1.45 electrons, and the two across it 1.25 each on average; Bi2's p orbital along the axis of Vzz holds 1.34 electrons, and the two across it 1.26 each on average. These counts move charge from anions to cations, so they compare only between sites with like neighbours, and to about 0.03 electron. In our tests such counts followed large changes of a gradient, but not always those of about 10%.", "The gradient at Au is less sure than the known error says. Those of linear gold(I) were 11 to 38% too small, and those of square-planar gold(III) up to 1.9 mm/s off, most of all where the measured one is near zero.", "At Ca1, Ca2 and Au, a coarser mesh of k-points may change the gradient by up to a quarter, or by 0.04 × 10²¹ V/m² where it is small.", "Where the asymmetry is near 1, Vzz's sign and axis say little."]}, "run_times": {"this_property": ["r²SCAN+rVV10 single point with electric field gradients (16 atoms, 480 k-points): 4.5 min on 4 vCPUs (Intel Xeon).", "r²SCAN+rVV10 single point with electric field gradients on a coarser k-mesh as a check (16 atoms, 216 k-points): 70 s on 4 vCPUs (Intel Xeon).", "r²SCAN+rVV10 single point (16 atoms, 216 k-points): 44 s on 16 vCPUs (Intel Xeon).", "Together these used 34 vCPU-minutes."]}}